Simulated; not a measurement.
{"molecule": "C2HCl3", "what": "The cross section and rate for the ionisation of trichloroethylene by electrons, with its polarisability, in the gas", "formula": "C2HCl3", "smiles": "ClC=C(Cl)Cl", "about": "Each species is calculated as one molecule in vacuum, in its lowest form found. Molecules are chosen to fill series, and some have never been made.", "series": ["The ions of chloroethylenes, in the gas"], "method": {"structure": "The lowest form found of the neutral, a singlet, from starts that the learned potential OrbMol-v2 proposed. It was relaxed in ωB97X-D3(BJ), in PySCF.", "cross_section": "The binary-encounter-Bethe (BEB) model of Kim and Rudd (Phys. Rev. A 50, 3954), a formula with no fitted constant, on the binding and kinetic energies of Hartree–Fock orbitals from PySCF 2.15.1. Those are in def2-TZVP. The level with the largest share (97%) of the orbital that ωB97X-D3(BJ)'s ion lacks is moved to ωB97M-V's vertical ionisation energy, as is any that lies above that, and the others keep Hartree–Fock's energies, which are often too deep. The rates depend strongly on those levels, so they're rougher than the peak. It's the total over all the ions that a collision gives, but leaves out excitation followed by autoionisation. Orbitals of like energies are listed together. Atoms beyond Ne have that basis uncontracted, and SBKJC core potentials, after Huo and Kim (Chem. Phys. Lett. 319, 576). Ionisation from those cores is left out.", "on_G₀W₀'s_levels": "The same sum, on ωB97X-D3(BJ)'s orbitals in that basis, with their binding energies from PySCF's G₀W₀ (density-fitted, by analytic continuation), and with no level moved. Each estimates a band of the photoelectron spectrum, without spin–orbit coupling, though beyond about 20 eV a real band often breaks up into satellites. Levels that DFT puts deeper than 40 eV only keep DFT's energies, and are marked so. A level's make-up is Löwdin's, in the free atoms' orbitals.", "dipole_and_polarisability": "ωB97M-V without its VV10 term, in PySCF, with all electrons in x2c-TZVPPall and diffuse functions. The polarisability is the electronic part alone, from the dipole in small static fields."}, "checks_against_measurements": ["On 13 measured peak cross sections of main-group molecules (etchants, CO2 and halides of Si, Ga, Ge and Sn), BEB on Hartree–Fock's levels is off by a mean of 1.54 Å² (20.6%), and it misses the limits that were set beforehand (20% in values, 50% in their differences, and 85% of those with the right sign). Its mean signed error is -9.8%, and its largest is 3.71 Å². Its differences between related molecules are 38% off, and 10 of the 11 that are clearly not zero have the right sign. On those 13, BEB on G₀W₀'s levels is off by 22.7%, and misses the limits too. On 7 more (alcohols, oxides of nitrogen and C2H2), which are too few to judge, the two are off by 12.5% and 20.6%, or 16.1% and 19.5% with a rough value for SiMe4.", "The rates, and the cross sections away from the peak, aren't checked.", "On 240 measured photoelectron bands up to 20 eV, of 50 small closed-shell molecules with no metal (matched in order), G₀W₀ is off by a mean of 0.24 eV (1.6%) and at most 1.0 eV, which passes the limit of 3% that was set beforehand. On 58 measured first bands of closed shells, many with heavy atoms, G₀W₀ is off by a mean of 0.15 eV (1.3%) and at most 0.5 eV, which passes the limit of 3% that was set beforehand. Radicals' aren't checked.", "On 16 measured polarisabilities (of hydrides, halides, three metallocenes and OsO4), ωB97M-V is off by a mean of 0.31 Å³ (3.6%), which passes the limit of 6% that was set beforehand, as do its trends. Its mean signed error is -2.2%, and its largest is 0.93 Å³. Its differences between related molecules are 11% off, and 23 of the 23 that are clearly not zero have the right sign."], "vertical_ionisation_energy_eV": {"ωB97M-V": 9.49, "PBE0-D3(BJ)": 9.39, "r²SCAN-D4": 9.24, "B2GP-PLYP-D3(BJ)": 9.52, "CCSD(T)": 9.71}, "Hartree–Fock_orbitals_[binding_eV,kinetic_eV,electrons]": [[9.9, 31.0, 2, "moved to the ionisation energy"], [12.5, 26.5, 2], [13.1, 25.0, 4], [13.6, 26.1, 2], [13.9, 23.2, 2], [15.5, 29.5, 2], [16.1, 22.8, 2], [17.7, 28.6, 2], [18.6, 28.3, 2], [21.1, 31.6, 2], [27.0, 34.2, 2], [30.6, 16.6, 2], [31.6, 18.6, 2], [33.8, 24.9, 2], [308.8, 436.0, 4]], "BEB_cross_section_Å²": {"10 eV": 0.0771, "12 eV": 0.392, "15 eV": 1.5, "20 eV": 4.29, "30 eV": 8.42, "50 eV": 11.9, "70 eV": 12.6, "100 eV": 12.3, "200 eV": 9.64, "500 eV": 5.59, "1000 eV": 3.37}, "its_peak": {"eV": 74, "Å²": 12.7}, "BEB_rate_coefficient_for_Maxwellian_electrons_m³_per_s": {"kT = 2 eV": {"value": 2.6e-16, "with_the_methods'_highest_and_lowest_ionisation_energies": [2.3e-16, 2.9e-16]}, "kT = 3 eV": {"value": 2.2e-15, "with_the_methods'_highest_and_lowest_ionisation_energies": [2.1e-15, 2.3e-15]}, "kT = 5 eV": {"value": 1.5e-14, "with_the_methods'_highest_and_lowest_ionisation_energies": [1.5e-14, 1.6e-14]}, "kT = 10 eV": {"value": 8.4e-14, "with_the_methods'_highest_and_lowest_ionisation_energies": [8.3e-14, 8.5e-14]}}, "on_G₀W₀'s_levels": {"G₀W₀_levels_[binding_eV,kinetic_eV,electrons,make-up]": [[9.7, 31.9, 2, "56% Cl 3p, 41% C 2p"], [11.8, 26.7, 2, "98% Cl 3p"], [12.4, 25.2, 4, "96% Cl 3p"], [12.8, 26.4, 2, "94% Cl 3p"], [13.0, 23.5, 2, "89% Cl 3p"], [14.7, 29.7, 2, "61% Cl 3p, 25% C 2p"], [14.9, 23.7, 2, "53% C 2p, 44% Cl 3p"], [16.5, 29.7, 2, "52% Cl 3p, 33% C 2p"], [17.2, 27.9, 2, "41% C 2p, 38% Cl 3p"], [19.1, 32.0, 2, "29% Cl 3p"], [23.4, 35.3, 2, "36% Cl 3s, 30% C 2p"], [25.9, 17.0, 2, "77% Cl 3s, 21% C 2p"], [26.9, 19.0, 2, "65% Cl 3s, 20% C 2p"], [28.9, 24.8, 2, "47% Cl 3s, 40% C 2s"], [282.5, 435.5, 4, "99% C 1s", "DFT's"]], "BEB_cross_section_Å²": {"10 eV": 0.0393, "12 eV": 0.352, "15 eV": 1.89, "20 eV": 5.14, "30 eV": 9.72, "50 eV": 13.4, "70 eV": 14.1, "100 eV": 13.6, "200 eV": 10.6, "500 eV": 6.08, "1000 eV": 3.65}, "its_peak": {"eV": 71, "Å²": 14.1}, "BEB_rate_coefficient_for_Maxwellian_electrons_m³_per_s": {"kT = 2 eV": 2.9e-16, "kT = 3 eV": 2.6e-15, "kT = 5 eV": 1.8e-14, "kT = 10 eV": 9.7e-14}, "agreement": "Its first level, at 9.71 eV, is 2% above ωB97M-V's vertical ionisation energy. Its peak is 12% above that on Hartree–Fock's levels, and its rate at kT = 3 eV is 18% above theirs."}, "in_ωB97M-V": {"dipole_moment_D": 0.85, "mean_polarisability_Å³": 10.3}, "atoms_in_ωB97X-D3(BJ)_Å": "Cl 0.000 0.000 0.000; C 1.124 0.526 1.174; C 2.381 0.839 0.894; Cl 3.060 0.762 -0.669; Cl 3.445 1.360 2.139; H 0.749 0.594 2.186", "run_times": ["ωB97X-D3(BJ) relaxations of a neutral species, with its vibrations, and its single points in four functionals and with spin–orbit coupling, and its ions at that structure, its Hartree–Fock orbitals and its dipole in small fields, in PySCF (6 atoms): 295 s on 4 vCPUs (AMD EPYC).", "ωB97X-D3(BJ) single points of a neutral and its cation, with the neutral's Hartree–Fock orbitals and G0W0 levels, in PySCF (6 atoms): 49 s on 4 vCPUs (AMD EPYC)."]}